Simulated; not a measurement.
{"formula": "Ag5Al", "space_group": "Cm", "property": "plasma frequency and Fermi velocity", "method": {"name": "r²SCAN", "program": "The DFT code and BoltzTraP2 26.3.1", "known_error": "In our tests on 28 metals, its plasma frequencies missed the measured ones by 13% in the median and were mostly too high, most of all in the magnets Fe and FeSn, at 1.7 and 2.6 times the measured."}, "notes": ["BoltzTraP2 interpolated the bands from 1602 irreducible k-points. The sums over the Fermi surface are at 300 K, without spin–orbit coupling. The plasma frequency is Drude's, unscreened. All electrons are taken to have one mean free path λ, which isn't calculated. Correlations that make electrons heavier are left out."], "values": {"plasma_frequency_eV": 6.7, "rms_fermi_velocity_1e5_m_per_s": 10.6, "resistivity_times_mean_free_path_1e-16_ohm_m2": 12.4, "lowest_plasma_frequency_eV": 6.42, "highest_plasma_frequency_eV": 7.09, "resistivity_times_mean_free_path_along_best_axis_1e-16_ohm_m2": 11.8, "resistivity_times_mean_free_path_along_worst_axis_1e-16_ohm_m2": 13.6}, "structure": {"cell": {"a": 10.585, "b": 2.918, "c": 6.82, "beta": 105.86}, "sites": [["Ag", "2a", 0, 0, 0], ["Ag", "2a", 0.0416, 0, 0.607], ["Ag", "2a", 0.3198, 0, 0.6789], ["Ag", "2a", 0.3746, 0, 0.2608], ["Ag", "2a", 0.6605, 0, 0.3356], ["Al", "2a", 0.711, 0, 0.9391]], "relaxed_in": "r²SCAN", "starting_structure": "a calculated one from the Alexandria database"}, "ground_state": {"method": "r²SCAN", "program": "dft", "energy_above_hull_meV_per_atom": 29, "magnetic_order": "none"}, "notes_on_the_results": {"notes": ["The plasma frequency is 7.09 eV at 16° from c, 6.57 along b and 6.42 at 16° from the normal to the bc plane, with a root mean square of 6.70. On their own k-mesh, these sums have 0.26 states per eV and atom at the Fermi level.", "The resistivity times λ is 11.8 × 10⁻¹⁶ Ω m² along b, 12.0 at 16° from [10−1] and 13.6 at 10° from [101], with a harmonic mean of 12.4."]}, "run_times": {"this_property": ["r²SCAN single point with band energies (6 atoms, 480 k-points, bands at 209 k-points): 23 s on 4 vCPUs (AMD EPYC).", "r²SCAN single point with band energies, 5 runs (6 atoms, 480 k-points): from 9 s (bands at 320 k-points) to 17 s (bands at 801 k-points) on 16 vCPUs (AMD EPYC), summing to 67 s.", "BoltzTraP2, band interpolation and Boltzmann transport, 3 runs (6 atoms, 4 bands): from 10 s (209 irreducible k-points) to 23 s (1,602 irreducible k-points) on 4 vCPUs (AMD EPYC), summing to 45 s.", "Together these used 22 vCPU-minutes."]}}